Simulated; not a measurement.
{"formula": "Mg3Ag2Al4", "space_group": "C2/m", "property": "optical response and colour of a metal", "method": {"name": "r²SCAN", "program": "dft", "known_error": "In our tests on 21 metals, its reflectance near 633 nm missed the measured one by 4 percentage points in the median, but by 19 to 28 in copper, TiN and AuAl₂, and in an earlier test by 38 in VN."}, "notes": ["The spectrum is that of independent particles, without local fields or spin–orbit coupling. The free electrons' damping isn't calculated, but taken as 0.1 eV. The transitions between bands are smeared by 0.1 eV, and their lifetimes, which would smooth peaks and dips, are left out.", "A reflectance is a flat surface's at normal incidence, and the colour is that of its mirror reflection in daylight. They and ε are means over polarisations. The film is free-standing and has that mean ε, and the sunlight is AM1.5G. The sphere is far smaller than the wavelength, and a value for a range is a mean over photon energy. The dip is the lowest clear local minimum from 390 to 750 nm, and its place is only rough.", "r²SCAN puts the filled d bands of Ag too high, so any transitions from them begin too low, in a true metal by some tenths of an eV.", "The lowest plasmon is taken as the first energy at which ε₁ rises through zero with an ε₂ under 2, or under 5 if that zero is sharp. The strongest peak of energy loss can lie far higher. Over 8 eV ε₁ often grazes zero, so the plasmon can be many eV wide, and another zero could have counted. Its energy hasn't been tested against measurement."], "structure": {"cell": {"a": 17.182, "b": 3.011, "c": 7.09, "beta": 111.76}, "sites": [["Mg", "2a", 0, 0, 0], ["Mg", "4i", 0.1226, 0, 0.4403], ["Ag", "4i", 0.3489, 0, 0.8736], ["Al", "4i", 0.2841, 0, 0.1812], ["Al", "4i", 0.4513, 0, 0.2957]], "relaxed_in": "r²SCAN", "starting_structure": "a calculated one from the Alexandria database"}, "values": {"unscreened_plasma_energy_of_free_electrons_eV": 5.08, "least_unscreened_plasma_energy_over_polarisations_eV": 4.44, "polarisation_of_plasmon_and_onset": "in the direction in which the crystal conducts best", "lowest_plasmon_eV": 12.23, "interband_onset_eV": null, "reflectance_percent": {"450 nm": 76, "550 nm": 72, "633 nm": 74, "650 nm": 75}, "permittivity_at_633_nm": {"ε1": -20, "ε2": 23}, "dip_in_reflectance": {"wavelength_nm": 570, "reflectance_percent": 72}, "interband_ε2": {"0.5 eV": 118, "0.75 eV": 107, "1 eV": 76, "1.25 eV": 58, "1.5 eV": 39, "2 eV": 22, "3 eV": 11, "5 eV": 2.0}, "plasmonic_quality_−ε1/ε2_at_633_nm": 0.87, "colour_CIELAB": {"L*": 88, "a*": 1, "b*": -3, "C*": 3}, "sunlight_absorbed_by_an_opaque_piece_percent": 23, "daylight_through_a_10_nm_film_percent": 16, "width_of_hyperbolic_range_eV": 0.0, "absorption_of_a_small_sphere_in_water_um2_per_um3": {"400 to 700 nm": 8.4, "700 to 1350 nm": 2.4}, "mean_interband_ε2_from_800_to_2500_nm": 78}, "ground_state": {"method": "r²SCAN", "program": "dft", "energy_above_hull_meV_per_atom": 120, "magnetic_order": "none"}, "notes_on_the_results": {"notes": ["The free electrons' plasma energy is 5.08 eV (5.7 along b, 5.0 nearly perpendicular to the bc plane and 4.4 at 8° from c). The plasmon is given for light polarised in the direction in which the crystal conducts best. With the transitions between bands, the lowest plasmon lies at 12.23 eV, where that polarisation's ε₁ rises through zero and ε₂, with the free electrons' part, is 0.55.", "For light polarised in the direction in which the crystal conducts best, the ε₂ of the transitions between bands is already over 1 at 0.3 eV, the lowest energy that is looked at, so no onset is given. A clear window, in which it stays under 1 just above the plasmon, is looked for only where the plasmon lies under 5 eV.", "At 633 nm, by axis, ε is −28 + 20i along b, −24 + 24i at 43° from a and −8.0 + 25i at 21° from c. Depending on the polarisation, the reflectance runs from 64 to 82%, a contrast of 18 points.", "The absorption of a small sphere of it in water has no strong, clear peak between 0.5 and 5 eV, but rises to 148 μm² per μm³ by 5 eV. The sphere's plasmon needs ε₁ near −3.5 and a small ε₂.", "From 0.46 eV to 0.65 eV, ε₁ is negative for one polarisation and positive for another. But to count as hyperbolic it has to be larger in size than ε₂ in both, and no such range is 0.05 eV wide. Within that stretch it comes nearest at 0.55 eV, where ε is −75 + 137i along b and 9.1 + 131i perpendicular to the ab plane."]}, "run_times": {"this_property": ["r²SCAN single point with independent-particle optics (9 atoms, 405 k-points, 92 bands, k·p interpolation between the k-points): 26 s on 16 vCPUs (AMD EPYC)."]}}